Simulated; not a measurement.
{"formula": "CoNiPt2", "space_group": "P4/mmm", "property": "plasma frequency and Fermi velocity", "method": {"name": "r²SCAN", "program": "The DFT code and BoltzTraP2 26.3.1", "known_error": "In our tests on 28 metals, its plasma frequencies missed the measured ones by 13% in the median and were mostly too high, most of all in the magnets Fe and FeSn, at 1.7 and 2.6 times the measured."}, "notes": ["BoltzTraP2 interpolated the bands from 343 irreducible k-points. The sums over the Fermi surface are at 300 K, without spin–orbit coupling. The plasma frequency is Drude's, unscreened. All electrons are taken to have one mean free path λ, which isn't calculated. Correlations that make electrons heavier are left out.", "These are the figures of the magnetic order that is given, and can change much with that order.", "The remaining notes are on the crystal's structure and ground state.", "r²SCAN can give a metal moments that are too large, or that the real one lacks, and can choose the wrong order."], "structure": {"cell": {"a": 3.833, "c": 3.624}, "sites": [["Co", "1a", 0, 0, 0], ["Ni", "1c", 0.5, 0.5, 0], ["Pt", "2e", 0, 0.5, 0.5]], "relaxed_in": "r²SCAN", "starting_structure": "a calculated one from the Alexandria database"}, "values": {"plasma_frequency_eV": 6.42, "rms_fermi_velocity_1e5_m_per_s": 5.39, "resistivity_times_mean_free_path_1e-16_ohm_m2": 7.93, "lowest_plasma_frequency_eV": 6.01, "highest_plasma_frequency_eV": 6.61, "resistivity_times_mean_free_path_along_best_axis_1e-16_ohm_m2": 7.41, "resistivity_times_mean_free_path_along_worst_axis_1e-16_ohm_m2": 9.24, "spin_polarisation_of_current_percent": 40}, "ground_state": {"method": "r²SCAN", "program": "dft", "energy_above_hull_meV_per_atom": 0, "magnetic_order": "ferromagnetic"}, "notes_on_the_results": {"notes": ["The plasma frequency is 6.61 eV in the ab plane and 6.01 along c, with a root mean square of 6.42.", "The resistivity times λ is 7.41 × 10⁻¹⁶ Ω m² in the ab plane and 9.24 along c, with a harmonic mean of 7.93.", "The mean plasma frequency is 5.37 eV for the majority spin and 3.52 eV for the minority spin, which add in squares. In these sums the two spins have 0.15 and 0.57 states per eV and atom, with root-mean-square velocities of 9.99 and 3.31 × 10⁵ m/s. With one relaxation time, the current's spin polarisation is 40%, in favour of the majority spin."]}, "run_times": {"this_property": ["r²SCAN single point with band energies (4 atoms, 3,744 k-points, bands at 135 k-points, spin-polarised): 32 s on 4 vCPUs (AMD EPYC).", "r²SCAN single point with band energies, 2 runs (4 atoms, 3,744 k-points, spin-polarised): 15 s (bands at 343 k-points) and 18 s (bands at 320 k-points) on 16 vCPUs (AMD EPYC).", "BoltzTraP2, band interpolation and Boltzmann transport, 2 runs (4 atoms, 12 bands): 18 s (135 irreducible k-points) and 28 s (343 irreducible k-points) on 4 vCPUs (AMD EPYC).", "Together these used 14 vCPU-minutes."]}}